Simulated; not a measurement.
{"formula": "K2UOSe3", "space_group": "Immm", "property": "Bader charges", "method": {"name": "r²SCAN+rVV10, with Bader's analysis of the density", "program": "our DFT code", "known_error": "In our tests on over 100 crystals, our DFT code's and VASP's mean charges of an element differed by 0.01 e in the median, and by about 0.3 e at most, in perchlorates, where our DFT code's match a calculation with all the electrons."}, "notes": ["A Bader charge is not an oxidation state: in a salt it's usually smaller, and in an alloy it also counts how the atoms share the space.", "Our own script averages the atoms' charges, and gives any maximum of the density on a bond between two like atoms of a non-metal or metalloid to those atoms.", "The values leave out spin–orbit coupling.", "The remaining notes are on the crystal's structure and ground state.", "The ground state's two gaps alone don't show whether spin–orbit coupling has inverted the bands.", "With spin–orbit coupling a gap in r²SCAN+rVV10 is usually too narrow, unless the bands are inverted, so it needn't be nearer the real one than the gap without."], "caution": "The crystal's structure or ground state is in some doubt; see the notes after the results.", "structure": {"cell": {"a": 4.149, "b": 5.46, "c": 17.142}, "sites": [["K", "4i", 0, 0, 0.3451], ["U", "2a", 0, 0, 0], ["O", "2b", 0, 0.5, 0.5], ["Se", "2d", 0.5, 0, 0.5], ["Se", "4i", 0, 0, 0.1532]], "relaxed_in": "r²SCAN+rVV10", "starting_structure": "a calculated one from the Alexandria database"}, "values": {"mean_charges_e": {"K": 0.82, "U": 2.33, "O": -1.08, "Se": -0.96}, "mean_basin_volumes_Å3": {"K": 21.8, "U": 17.3, "O": 15.2, "Se": 39.3}}, "ground_state": {"method": "r²SCAN+rVV10", "program": "our DFT code", "energy_above_hull_meV_per_atom": 89, "magnetic_order": "none"}, "notes_on_the_results": {"notes": ["The remaining notes are on the crystal's structure and ground state.", "At its size, the gap in r²SCAN+rVV10 is typically 20 to 40% too narrow, by our tests, and can be under half the real one."]}, "run_times": {"this_property": ["Our DFT code, r²SCAN+rVV10 single point with Bader charges (7 atoms, 240 k-points): 48 s on 4 vCPUs (Intel Xeon)."]}}